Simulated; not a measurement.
{"formula": "CIF3", "space_group": "Cmce", "property": "spin–orbit splittings at the band edges", "method": {"name": "r²SCAN with spin–orbit coupling", "program": "dft", "known_error": "In our tests on 11 semiconductors with no atom heavier than tellurium, r²SCAN's split-off energies were typically 5% under the measured ones (in Carrier and Wei, arXiv:cond-mat/0403409), while its gaps are usually too narrow, and its spin splittings have had only one test against measurement (Sakano et al., arXiv:1205.3005)."}, "notes": ["The bands, and so the gap, were made self-consistent with spin–orbit coupling, with no atom moved.", "The crystal has an inversion, which with time reversal keeps every level twofold, so no band's spins are split.", "Coordinates of k are in the reciprocal axes of the conventional cell.", "The remaining notes are on the crystal's structure and ground state.", "In a crystal of molecules, the gap in r²SCAN+rVV10 was typically 35 to 45% narrower than by G₀W₀ in our tests.", "With spin–orbit coupling a gap in r²SCAN+rVV10 is usually too narrow, so it needn't be nearer the real one than the gap without."], "structure": {"cell": {"a": 6.971, "b": 5.737, "c": 19.572}, "sites": [["C", "8f", 0, 0.1317, 0.0948], ["I", "8f", 0, 0.1477, 0.6848], ["F", "8f", 0, 0.0922, 0.8876], ["F", "16g", 0.1547, 0.1737, 0.0571]], "relaxed_in": "r²SCAN+rVV10", "starting_structure": "a calculated one from the Materials Project"}, "values": {"r²SCAN_gap_without_the_coupling_eV": 3.74, "r²SCAN_gap_with_the_coupling_eV": 3.54, "valence_top_at": "near k = (0.06, 0, 0.5)", "conduction_bottom_at": "zone-boundary point k = (1, 0, 0)", "valence_spin_splitting_meV": 0, "valence_spin_splitting_coefficient_α_eV_Å": 0, "conduction_spin_splitting_meV": 0, "conduction_spin_splitting_coefficient_α_eV_Å": 0}, "ground_state": {"method": "r²SCAN+rVV10", "program": "dft", "energy_above_hull_meV_per_atom": 191, "magnetic_order": "none"}, "notes_on_the_results": {"notes": ["Without the coupling, neither edge is a threefold level that lies clear of the other bands, so no split-off energy is given."]}, "run_times": {"this_property": ["r²SCAN single point (20 atoms, 24 k-points): 6 s on 4 vCPUs (AMD EPYC 9R45).", "r²SCAN single point (20 atoms, 98 k-points): 3 s on one H100 GPU.", "r²SCAN single point with band energies, 2 runs (20 atoms, 24 k-points): 4 s (bands at 8 k-points) and 6 s (bands at 44 k-points) on 16 vCPUs (AMD EPYC).", "r²SCAN+SOC single point with band energies (20 atoms, 24 k-points, with a search for the band edges over many further k-points): 41 s on 16 vCPUs (Intel Xeon).", "Together these used 14 vCPU-minutes and 3 s of an H100."]}}